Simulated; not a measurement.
{"formula": "La2MnInS5", "space_group": "Cmc2_1", "property": "Bader charges", "method": {"name": "r²SCAN, with Bader's analysis of the density", "program": "our DFT code", "known_error": "In our tests on over 100 crystals, our DFT code's and VASP's mean charges of an element differed by 0.01 e in the median, and by about 0.3 e at most, in perchlorates, where our DFT code's match a calculation with all the electrons."}, "notes": ["Sites are numbered by element in the order of the structure's list, and are given only where an element's atoms differ by 0.05 e or more.", "A Bader charge is not an oxidation state: in a salt it's usually smaller, and in an alloy it also counts how the atoms share the space.", "Our own script averages the atoms' charges, and gives any maximum of the density on a bond between two like atoms of a non-metal or metalloid to those atoms.", "Electrons between the atoms, as in an electride, count as an atom's unless the density has a maximum there.", "The remaining notes are on the crystal's structure and ground state.", "A non-collinear magnetic order, of which none was calculated, may be lower.", "Without a U, r²SCAN can turn an insulating sulfide or selenide with moments into a metal, as r²SCAN did GaV₄S₈ in our tests, though most such metals had no gap in HSE06 either.", "r²SCAN can give a metal moments that are too large, or that the real one lacks, and can choose the wrong order."], "caution": "The crystal's structure or ground state is in some doubt; see the notes after the results.", "values": {"mean_charges_e": {"La": 1.91, "Mn": 1.16, "In": 1.07, "S": -1.21}, "charges_of_unlike_sites_e": {"S1": -1.2, "S2": -1.16, "S3": -1.15, "S4": -1.28, "S5": -1.27}, "mean_basin_volumes_Å3": {"La": 21.0, "Mn": 12.9, "In": 18.7, "S": 26.5}}, "structure": {"cell": {"a": 4.077, "b": 16.923, "c": 11.95}, "sites": [["La", "4a", 0, 0.1196, 0], ["La", "4a", 0, 0.1295, 0.4011], ["Mn", "4a", 0, 0.4973, 0.2131], ["In", "4a", 0, 0.196, 0.6955], ["S", "4a", 0, 0.0391, 0.6307], ["S", "4a", 0, 0.291, 0.0359], ["S", "4a", 0, 0.3018, 0.3547], ["S", "4a", 0, 0.3587, 0.6925], ["S", "4a", 0, 0.5002, 0.9106]], "relaxed_in": "r²SCAN", "starting_structure": "a calculated one from the Alexandria database"}, "ground_state": {"method": "r²SCAN", "program": "our DFT code", "energy_above_hull_meV_per_atom": 101, "magnetic_order": "antiferromagnetic"}, "notes_on_the_results": {"notes": ["The remaining notes are on the crystal's structure and ground state.", "In its magnetic order, a distortion shifts atoms by up to 0.02 Å, which is averaged out in the structure that is given."]}, "run_times": {"this_property": ["Our DFT code, r²SCAN single point with Bader charges (36 atoms, 120 k-points, spin-polarised): 2.5 min on 16 vCPUs (AMD EPYC)."]}}